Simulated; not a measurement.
{"formula": "Ca5Si2As", "space_group": "I4/mcm", "property": "Bader charges", "method": {"name": "r²SCAN, with Bader's analysis of the density", "program": "our DFT code", "known_error": "In our tests on over 100 crystals, our DFT code's and VASP's mean charges of an element differed by 0.01 e in the median, and by about 0.3 e at most, in perchlorates, where our DFT code's match a calculation with all the electrons."}, "notes": ["A Bader charge is not an oxidation state: in a salt it's usually smaller, and in an alloy it also counts how the atoms share the space.", "Our own script averages the atoms' charges, and gives any maximum of the density on a bond between two like atoms of a non-metal or metalloid to those atoms.", "Electrons between the atoms, as in an electride, count as an atom's unless the density has a maximum there."], "caution": "The crystal's structure or ground state is in some doubt; see the notes after the results.", "structure": {"cell": {"a": 7.634, "c": 14.435}, "sites": [["Ca", "4c", 0, 0, 0], ["Ca", "16l", 0.1731, 0.6731, 0.1433], ["Si", "8h", 0.3859, 0.8859, 0], ["As", "4a", 0, 0, 0.25]], "relaxed_in": "r²SCAN", "starting_structure": "a calculated one from the Alexandria database"}, "values": {"mean_charges_e": {"Ca": 1.31, "Si": -1.97, "As": -2.23}, "mean_basin_volumes_Å3": {"Ca": 16.1, "Si": 37.6, "As": 47.8}, "electrons_outside_the_atoms_per_formula_unit": 0.36}, "ground_state": {"method": "r²SCAN", "program": "our DFT code", "energy_above_hull_meV_per_atom": 6, "magnetic_order": "ferromagnetic", "kind_of_order_is_decided_in_this_method": false}, "notes_on_the_results": {"notes": ["The density has maxima away from the nuclei, whose 0.36 electrons per formula unit belong to no atom.", "The basins leave out 3% of the cell, where the density is under 0.001 electrons per bohr³ or belongs to no atom.", "The remaining notes are on the crystal's structure and ground state.", "The magnetic order is undecided, since a rougher run with opposed spins, which are slight within the atomic spheres, ended near or below parallel spins and wasn't followed up. DFT often gives a metal weak moments that the real one lacks, so this one's may not be real."]}, "run_times": {"this_property": ["Our DFT code, r²SCAN single point with Bader charges, 2 runs (16 atoms, 245 k-points, spin-polarised): 40 to 51 s each on 16 vCPUs (AMD EPYC)."]}}